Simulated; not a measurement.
{"formula": "ZnCr2O4", "space_group": "Fd-3m", "property": "infrared spectrum", "method": {"name": "r²SCAN+U (U = 1 eV on Cr), from the harmonic vibrations at Γ and the Born charges, with those charges from Berry phases, and with the electronic permittivity in HSE06", "program": "dft", "known_error": "In our tests of r²SCAN on 200 measured infrared and Raman lines of 41 crystals, half of the frequencies were within 1.6% and nine in ten within 7%, soft ones worst, but no intensity was compared with a measurement; none of those tests was on a magnet."}, "notes": ["By symmetry, the optical modes are A1g + Eg + 3T2g, seen in Raman spectra alone; 4T1u, seen in infrared spectra alone; and 2A2u + 2Eu + T1g + 2T2u, seen in neither.", "The magnetic order has less symmetry than the atoms, and the modes are averaged over its domains, so any splitting that it causes is left out.", "The lines are at their harmonic, transverse frequencies. Stability away from Γ wasn't calculated. Intensities are areas, averaged over directions and for a mole of the formula as it's written. A relative one has the largest as 100, and is null where symmetry forbids the line. Only the main shares of the kinetic energy are given.", "The remaining notes are on the crystal's structure and ground state.", "In our tests on oxides, the gap in r²SCAN with a U missed measured ones by 0.5 eV on average, and was about as often too wide as too narrow.", "r²SCAN+U can choose the wrong magnetic order, or give one to a crystal that really has none."], "caution": "Some of these results are doubtful; see the notes after them.", "structure": {"origin_choice": 2, "cell": {"a": 8.33}, "sites": [["Zn", "8a", 0.125, 0.125, 0.125], ["Cr", "16d", 0.5, 0.5, 0.5], ["O", "32e", 0.2612, 0.2612, 0.2612]], "relaxed_in": "r²SCAN+U (U = 1 eV on Cr)", "starting_structure": "a calculated one from the Open Quantum Materials Database"}, "values": {"infrared_active_lines": 4, "strongest_line_cm-1": 489, "its_intensity_km_per_mol": 3195, "total_intensity_km_per_mol": 4425, "highest_polar_longitudinal_frequency_cm-1": 716, "lines": [{"frequency_cm-1": 183, "symmetry": "T2g", "relative_intensity": null, "raman_active": true, "kinetic_energy": "Zn 95%"}, {"frequency_cm-1": 185, "symmetry": "T1u", "relative_intensity": 3, "raman_active": false, "kinetic_energy": "Zn 57%, Cr 29%"}, {"frequency_cm-1": 208, "symmetry": "T2u", "relative_intensity": null, "raman_active": false, "kinetic_energy": "Cr 79%, O 21%"}, {"frequency_cm-1": 311, "symmetry": "Eu", "relative_intensity": null, "raman_active": false, "kinetic_energy": "Cr 97%"}, {"frequency_cm-1": 364, "symmetry": "T1u", "relative_intensity": 7, "raman_active": false, "kinetic_energy": "Cr 71%"}, {"frequency_cm-1": 434, "symmetry": "T1g", "relative_intensity": null, "raman_active": false, "kinetic_energy": "O 100%", "motion": "stretches Cr–O"}, {"frequency_cm-1": 454, "symmetry": "Eg", "relative_intensity": null, "raman_active": true, "kinetic_energy": "O 100%", "motion": "stretches Cr–O"}, {"frequency_cm-1": 457, "symmetry": "A2u", "relative_intensity": null, "raman_active": false, "kinetic_energy": "Cr 93%"}, {"frequency_cm-1": 463, "symmetry": "T2u", "relative_intensity": null, "raman_active": false, "kinetic_energy": "O 79%, Cr 21%", "motion": "stretches Cr–O"}, {"frequency_cm-1": 489, "symmetry": "T1u", "relative_intensity": 100, "raman_active": false, "kinetic_energy": "O 67%, Cr 33%", "motion": "stretches Cr–O"}, {"frequency_cm-1": 491, "symmetry": "Eu", "relative_intensity": null, "raman_active": false, "kinetic_energy": "O 97%", "motion": "stretches Cr–O"}, {"frequency_cm-1": 507, "symmetry": "T2g", "relative_intensity": null, "raman_active": true, "kinetic_energy": "O 96%"}, {"frequency_cm-1": 604, "symmetry": "T2g", "relative_intensity": null, "raman_active": true, "kinetic_energy": "O 99%"}, {"frequency_cm-1": 608, "symmetry": "T1u", "relative_intensity": 29, "raman_active": false, "kinetic_energy": "O 77%, Cr 22%", "motion": "stretches Cr–O and Zn–O"}, {"frequency_cm-1": 654, "symmetry": "A2u", "relative_intensity": null, "raman_active": false, "kinetic_energy": "O 93%", "motion": "stretches Cr–O and Zn–O"}, {"frequency_cm-1": 687, "symmetry": "A1g", "relative_intensity": null, "raman_active": true, "kinetic_energy": "O 100%", "motion": "stretches Zn–O and Cr–O"}]}, "measured": ["The measured highest Raman-active phonon that isn't an LO mode is 688 cm⁻¹, at room temperature, by Raman scattering, on a single crystal (Kant et al., Physical Review B, 2009).", "A measured frequency includes anharmonicity, which a harmonic one leaves out, and a mode that the measurement doesn't see can lie higher."], "ground_state": {"method": "r²SCAN+U", "program": "dft", "energy_above_hull_meV_per_atom": 0, "magnetic_order": "antiferromagnetic"}, "notes_on_the_results": {"notes": ["Those differ slightly, which adds to the error of any difference between the runs, and can by itself fail a check.", "The field's k-mesh was a little too coarse. So HSE06's response is corrected by half of the change that PBEsol+U shows from that mesh to a converged one, since HSE06's electronic permittivity changed by about that share in our tests. Uncorrected, the mean electronic permittivity is 4.32. In our tests HSE06's electronic permittivity was 5% below the measured one in MnO, and 7 to 25% below PBEsol+U's in four oxides.", "Only a few kinds of bond are examined in naming a mode's motion, so it may also stretch others. The measured lines, matched by symmetry and order, are as quoted by Fennie and Rabe (arXiv:cond-mat/0602503) and as quoted by Fennie and Rabe (arXiv:cond-mat/0602503; at 13 K).", "The Born charges, as means over directions and each element's atoms, are 2.31 for Zn, 2.97 for Cr and −2.06 for O. A line's dipole needn't follow from the mean Born charges, since their principal values run from 2.37 to 4.17 for Cr. A flat surface's strongest phonon polariton, at which the permittivity is −1, lies at 689 cm⁻¹, and most of its motion is that of lines of higher frequency than the one at 489 cm⁻¹.", "The remaining notes are on the crystal's structure and ground state.", "The crystal's relaxation began in space group I4_1/amd with 14 atoms in the primitive cell, and ended within 0.03 Å of the higher symmetry of space group Fd-3m.", "Learned potentials relaxed some other structures of this formula and put them higher, and DFT didn't calculate them, so one may still be lower.", "In its magnetic order, a distortion strains the crystal by up to 0.2% and shifts atoms by up to 0.01 Å, which is averaged out in the structure that is given."]}, "run_times": {"this_property": ["r²SCAN+U finite-difference Γ-point phonons with their ground state (28 atoms, 32 k-points, spin-polarised): 21 min on 16 vCPUs (Intel Xeon).", "r²SCAN+U single point with Berry-phase polarisation (28 atoms, 48 k-points, spin-polarised): 6.3 min on 4 vCPUs (Intel Xeon).", "r²SCAN+U single point with Berry-phase polarisation, 22 runs (28 atoms, 48 k-points, spin-polarised): 14 to 46 s each on 16 vCPUs, summing to 10 min.", "HSE06 single point (28 atoms, 8 k-points, spin-polarised): 23 s on 16 vCPUs (Intel Xeon).", "HSE06 DFPT permittivity and Born charges with their ground state (28 atoms, 8 k-points, spin-polarised): 16 min on 16 vCPUs (Intel Xeon).", "PBEsol+U single point (28 atoms, 32 k-points, spin-polarised): 23 s on 4 vCPUs (Intel Xeon).", "PBEsol+U single point (28 atoms, 150 k-points, spin-polarised): 10 s on 16 vCPUs (AMD EPYC).", "PBEsol+U single point with band energies, 2 runs (28 atoms, 150 k-points, spin-polarised): 21 s (bands at 4 k-points) and 24 s (bands at 59 k-points) on 16 vCPUs.", "PBEsol+U DFPT permittivity and Born charges with their ground state (28 atoms, 8 k-points, spin-polarised): 58 s on 16 vCPUs (Intel Xeon).", "PBEsol+U DFPT permittivity and Born charges with their ground state (28 atoms, 72 k-points, further k-points of its own for the field's response, spin-polarised): 35 s on 16 vCPUs (AMD EPYC).", "Together these used 14 vCPU-hours."]}}